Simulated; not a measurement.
{"formula": "Na2Cd(PO4)F", "space_group": "Pnma", "property": "large polarons", "method": {"name": "r²SCAN, by Fröhlich's model and Feynman's solution of it, from the band masses, the Born charges and the vibrations at Γ", "program": "dft", "known_error": "In our tests on six simple semiconductors and halides, the electrons' coupling lay within 20% of the value that follows from measurements in five (listed by Devreese, arXiv:cond-mat/0004497) and was half of it in CuCl (whose measured phonon we took from memory), and holes, edges of d or f bands and compounds of Pb, Bi or Po weren't tested."}, "notes": ["Masses are in electron masses, at the polar phonons' energy from each band edge, and α is the Fröhlich coupling. The model leaves out short-range forces, which can trap a carrier whatever its α.", "Here k is in the reciprocal vectors of the cell that is given.", "The remaining notes are on the crystal's structure and ground state.", "The gap in r²SCAN is typically 20 to 30% too narrow, by our tests."], "values": {"electron_frohlich_coupling": 2.69, "electron_polaron_binding_meV": 153, "electron_polaron_mass_m_e": 0.83, "hole_frohlich_coupling": 6.93, "hole_polaron_binding_meV": null, "hole_polaron_mass_m_e": null, "mean_longitudinal_polar_phonon_meV": 55}, "structure": {"cell": {"a": 5.359, "b": 6.852, "c": 12.262}, "sites": [["Na", "8d", 0.2398, 0.009, 0.1744], ["Cd", "4c", 0.2716, 0.25, 0.4085], ["P", "4c", 0.2862, 0.25, 0.9228], ["O", "4c", 0.0769, 0.25, 0.5702], ["O", "4c", 0.1795, 0.25, 0.0394], ["O", "8d", 0.1986, 0.0682, 0.8593], ["F", "4c", 0.0042, 0.25, 0.265]], "relaxed_in": "r²SCAN", "starting_structure": "a calculated one from the Materials Cloud three-dimensional crystals database, as copied in the data set Massive Atomic Diversity"}, "ground_state": {"method": "r²SCAN", "program": "dft", "energy_above_hull_meV_per_atom": 0, "magnetic_order": "none"}, "notes_on_the_results": {"notes": ["ε∞ is 2.58 and ε₀ is 6.62, and 1/ε∞ − 1/ε₀, as a mean over directions, is 0.236. The longitudinal polar modes that screen most lie between 32 and 138 meV. One mean stands for them only roughly.", "Electrons, at Γ: the conductivity mass is 0.48, and α uses ⟨√m⟩² = 0.48. Summed over the polar modes, α is 2.69, and with a mean phonon of 55 meV the length √(ħ/2mω) is 12.0 Å. The polaron is bound by 153 meV, and its mass is 0.83.", "Holes, at the zone-boundary point k = (0, 0.5, 0.5): the conductivity mass is 1.9, and α uses ⟨√m⟩² = 3.2, over 2 bands. Summed over the polar modes, α is 6.93, and with a mean phonon of 55 meV the length √(ħ/2mω) is 4.7 Å. The polaron is bound by 437 meV, and its mass is 130. With the band's anisotropy, the coupling is taken to add to the polaron's mass as α = 9.11 would in a round band. The bands' mixing, which is left out, would make the polaron heavier. By direction and band, the masses run from about 0.82 to 38 or more, so one mass stands for them only roughly. The polaron's binding and mass count as no value, since so strongly coupled a carrier may well trap itself and hop, which a large polaron's model doesn't describe."]}, "run_times": {"this_property": ["r²SCAN DFPT Γ-point phonons, permittivity and Born charges with their ground state (36 atoms, 24 k-points, further k-points of its own for the field's response): 83 s on 16 vCPUs (AMD EPYC).", "r²SCAN single point with band energies, 2 runs (36 atoms, 24 k-points, bands at 56 k-points): 22 to 27 s each on 16 vCPUs (Intel Xeon).", "Together these used 35 vCPU-minutes."]}}